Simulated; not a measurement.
{"series": "H at the O vacancy of orthorhombic Hf₀.₅Zr₀.₅O₂ in a stack of orthorhombic Hf₀.₅Zr₀.₅O₂(100) on amorphous SiO₂, by its depth at interface 1, orthorhombic Hf₀.₅Zr₀.₅O₂(100) under amorphous SiO₂", "what_changes": "its depth, and with it the local bonds and strain, which differ from site to site", "about": "These values are gathered from the members' own records, and the series may have further members that aren't given here. A pair of members is compared in the methods that have both. The methods disagree on it if two put it in opposite orders, each by more than any stated margin, and it's otherwise too close to tell if one is within that margin. Signs are counted likewise. A percentage is null where the mean size is within the margin. Agreement between methods doesn't show that they're right.", "quantities": [{"quantity": "the binding energy against the free atoms or radicals, in eV, with the Fermi level at mid-gap in orthorhombic Hf₀.₅Zr₀.₅O₂", "methods_and_checks": ["Plane-wave PAW DFT, with waves that fade out about a cutoff of 510 eV and end at 561, the one k-point (¼, ¼, ¼) and 0.01 eV of Gaussian smearing. The meta-GGA r²SCAN and the screened hybrid HSE06 each relaxed all the atoms, at a fixed lattice. The learned potential PET-MAD proposed the forms. Each defect is in its lowest held charge, and a group such as OH is whole unless a note says otherwise. A layer's band edges are calculated apart, in the same functional on a k-mesh, and lined up by the potential at its inner atoms. They are the bulk material's, and lack a thin layer's confinement, though a monolayer's are those of the lone sheet. A crystal's have r²SCAN's shift from spin–orbit coupling, which nothing else has, and a glass's lie in the tails of its bands. Against 10 measured activation energies of H₂'s reaction with dangling bonds and of the H's loss, with zero-point terms, HSE06 was 0.35 eV off on average (16% of their size). That missed our marks, but beat predicting no change between like cases. The others' mean misses were: HISS 0.36 eV (17%), r²SCAN 0.39 eV (18%). At the Si and Ge of a channel, its barriers counted from H₂ in the gas were on average 0.33 eV too low (21%), and its energies to free an H atom 0.48 eV too high (18%). Some of the measured barriers count from H₂ dissolved in the oxide, which could move that first error by 0.1 eV (6%) either way. Those are all in Si, SiGe, SiC or SiO₂, and no other material's, passivant's or step's energy was checked. r²SCAN's anharmonic X–H stretches were on average 2.6% from 12 measured ones, some of them on free surfaces. That failed our check, as it did no better between like cases than predicting no change. Against 10 measured levels of dangling bonds at Si and SiC under SiO₂, HSE06 was 0.58 eV off on average (28% of the gap). That failed our check, as it did no better between like cases than predicting no change. On Si its +1/0 levels were on average 0.31 eV too low (28%), and its 0/−1 levels 0.13 eV too high (12%). On SiC those of a C adatom over a second-layer C, which may not be the measured centre, were 2.01 eV too high (62%). Against 46 measured levels of main-group defects in bulk crystals, placed in the middle of such stacks' channels, HSE06 gave a value for 43, and was 0.13 eV off on average (7% of the gap). That missed our marks, but beat predicting no change between like cases. Against 24 measured levels of transition metals placed likewise, HSE06 was 0.18 eV off on average (13% of the gap). That passed our check. Against 9 measured levels in insulators, which are less surely assigned, HSE06 gave a value for 7, and was 0.54 eV off on average (8% of the insulator's calculated gap), mostly too low. That missed our marks, but beat predicting no change between like cases. Against 36 measured valence offsets at insulators, HSE06 was 0.73 eV off on average (36% of their size), mostly too low. That missed our marks, but beat predicting no change between like cases. HSE06's isotropic hyperfine couplings were a median of 22% from 9 measured ones. That missed our marks, but beat predicting no change between like cases."], "members": [{"member": "at a depth of 0.7 Å (O137, which was bonded to one Hf and one Zr)", "note": "At mid-gap HSE06 has the charge +2 when bare, and +3 with the passivant. In HSE06's charge +3 the passivant has left the vacancy's neighbours, and bonds only to O225. The vacancy has itself moved or spread, so that charge's energies and levels include a rearrangement. In HSE06's charge +2 the passivant has left the vacancy's neighbours, and bonds only to O135. That charge's energies and levels are those of the open vacancy with the passivant beside it. This site's other passivants may count from the higher form, so their energies needn't compare with these. Bare: In HSE06's charge +2 the form given has rebonded, so that the defect left the site at which it was made, or spread into the glass. A level to a charge that stayed includes that rearrangement, which needn't be undone when the carrier returns. With the passivant: In HSE06 these atoms have left their sites in the clean stack, by up to 2.2 Å: in charge +3, O244. The energies and levels of such a charge include that rearrangement.", "HSE06": 2.79, "HISS": 2.97, "r²SCAN": 2.57}, {"member": "at a depth of 1.8 Å (O121, which was bonded to two Hf and one Zr)", "note": "At mid-gap HSE06 has the charge +2 when bare, and +3 with the passivant. In HSE06's charge +3 the passivant has left the vacancy's neighbours, and bonds only to O243. The vacancy has itself moved or spread, so that charge's energies and levels include a rearrangement, which the bare defect's may lack. In HSE06's charge +2 the passivant has left the vacancy's neighbours, and bonds only to O243. The vacancy has itself moved or spread, so that charge's energies and levels include a rearrangement, which the bare defect's may lack. Bare: In HSE06's charge +2 every held start rebonded, so that the defect left the site at which it was made, or spread into the glass. A level to a charge that stayed includes that rearrangement, which needn't be undone when the carrier returns. With the passivant: In r²SCAN charge +3 lies 0.33 eV lower, by its relaxation alone, once the defect has moved to a site nearby, which isn't counted here. With the passivant: In HSE06 these atoms have left their sites in the clean stack, by up to 2.6 Å: in charge +3 and +2, O225 and O243. The energies and levels of such a charge include that rearrangement. With the passivant: In HSE06's charge +3 and +2 the stack has rebonded well beyond the defect, and an atom over 5 Å away has moved by over 1 Å. Its energy and levels include that rearrangement.", "r²SCAN": 1.73}, {"member": "at a depth of 3.0 Å (O98, which was bonded to two Hf and two Zr)", "note": "At mid-gap HSE06 has the charge +2 when bare, and +3 with the passivant. In HSE06's charge +3 the passivant has left the vacancy's neighbours, and bonds only to O243. That charge's energies and levels are those of the open vacancy with the passivant beside it. In HSE06's charge +2 the passivant has left the vacancy's neighbours, and bonds only to O243. That charge's energies and levels are those of the open vacancy with the passivant beside it. Bare: In r²SCAN charge +2 lies 1.63 eV lower, by its relaxation alone, once the defect has moved to a site nearby, which isn't counted here. With the passivant: In r²SCAN charge +3 lies 0.89 eV lower, by its relaxation alone, once the defect has moved to a site nearby, which isn't counted here. With the passivant: In r²SCAN charge +2 lies 0.64 eV lower, by its relaxation alone, once the defect has moved to a site nearby, which isn't counted here. With the passivant: In HSE06 these atoms have left their sites in the clean stack, by up to 1.7 Å: in charge −1, H262. The energies and levels of such a charge include that rearrangement.", "HSE06": 2.55, "HISS": 2.74, "r²SCAN": 2.62}, {"member": "at a depth of 5.9 Å (O57, which was bonded to two Zr and one Hf)", "note": "At mid-gap HSE06 has the charge +2 when bare, and +1 with the passivant. In HSE06's charge +3 the passivant has left the vacancy's neighbours, and bonds only to O81. That charge's energies and levels are those of the open vacancy with the passivant beside it. In HSE06's charge +2 the passivant has left the vacancy's neighbours, and bonds only to O81. That charge's energies and levels are those of the open vacancy with the passivant beside it. With the passivant: In r²SCAN charge +3 lies 0.27 eV lower, by its relaxation alone, once the defect has moved to a site nearby, which isn't counted here.", "HSE06": 2.81, "HISS": 2.75, "r²SCAN": 3.16}]}, {"quantity": "the energy that passivation takes up, in eV, with atoms exchanged with their elements and the Fermi level at mid-gap in orthorhombic Hf₀.₅Zr₀.₅O₂", "methods_and_checks": ["Plane-wave PAW DFT, with waves that fade out about a cutoff of 510 eV and end at 561, the one k-point (¼, ¼, ¼) and 0.01 eV of Gaussian smearing. The meta-GGA r²SCAN and the screened hybrid HSE06 each relaxed all the atoms, at a fixed lattice. The learned potential PET-MAD proposed the forms. Each defect is in its lowest held charge, and a group such as OH is whole unless a note says otherwise. A layer's band edges are calculated apart, in the same functional on a k-mesh, and lined up by the potential at its inner atoms. They are the bulk material's, and lack a thin layer's confinement, though a monolayer's are those of the lone sheet. A crystal's have r²SCAN's shift from spin–orbit coupling, which nothing else has, and a glass's lie in the tails of its bands. Against 10 measured activation energies of H₂'s reaction with dangling bonds and of the H's loss, with zero-point terms, HSE06 was 0.35 eV off on average (16% of their size). That missed our marks, but beat predicting no change between like cases. The others' mean misses were: HISS 0.36 eV (17%), r²SCAN 0.39 eV (18%). At the Si and Ge of a channel, its barriers counted from H₂ in the gas were on average 0.33 eV too low (21%), and its energies to free an H atom 0.48 eV too high (18%). Some of the measured barriers count from H₂ dissolved in the oxide, which could move that first error by 0.1 eV (6%) either way. Those are all in Si, SiGe, SiC or SiO₂, and no other material's, passivant's or step's energy was checked. r²SCAN's anharmonic X–H stretches were on average 2.6% from 12 measured ones, some of them on free surfaces. That failed our check, as it did no better between like cases than predicting no change. Against 10 measured levels of dangling bonds at Si and SiC under SiO₂, HSE06 was 0.58 eV off on average (28% of the gap). That failed our check, as it did no better between like cases than predicting no change. On Si its +1/0 levels were on average 0.31 eV too low (28%), and its 0/−1 levels 0.13 eV too high (12%). On SiC those of a C adatom over a second-layer C, which may not be the measured centre, were 2.01 eV too high (62%). Against 46 measured levels of main-group defects in bulk crystals, placed in the middle of such stacks' channels, HSE06 gave a value for 43, and was 0.13 eV off on average (7% of the gap). That missed our marks, but beat predicting no change between like cases. Against 24 measured levels of transition metals placed likewise, HSE06 was 0.18 eV off on average (13% of the gap). That passed our check. Against 9 measured levels in insulators, which are less surely assigned, HSE06 gave a value for 7, and was 0.54 eV off on average (8% of the insulator's calculated gap), mostly too low. That missed our marks, but beat predicting no change between like cases. Against 36 measured valence offsets at insulators, HSE06 was 0.73 eV off on average (36% of their size), mostly too low. That missed our marks, but beat predicting no change between like cases. HSE06's isotropic hyperfine couplings were a median of 22% from 9 measured ones. That missed our marks, but beat predicting no change between like cases."], "members": [{"member": "at a depth of 0.7 Å (O137, which was bonded to one Hf and one Zr)", "note": "At mid-gap HSE06 has the charge +2 when bare, and +3 with the passivant. In HSE06's charge +3 the passivant has left the vacancy's neighbours, and bonds only to O225. The vacancy has itself moved or spread, so that charge's energies and levels include a rearrangement. In HSE06's charge +2 the passivant has left the vacancy's neighbours, and bonds only to O135. That charge's energies and levels are those of the open vacancy with the passivant beside it. This site's other passivants may count from the higher form, so their energies needn't compare with these. Bare: In HSE06's charge +2 the form given has rebonded, so that the defect left the site at which it was made, or spread into the glass. A level to a charge that stayed includes that rearrangement, which needn't be undone when the carrier returns. With the passivant: In HSE06 these atoms have left their sites in the clean stack, by up to 2.2 Å: in charge +3, O244. The energies and levels of such a charge include that rearrangement.", "HSE06": -0.52, "HISS": -0.71, "r²SCAN": -0.23}, {"member": "at a depth of 1.8 Å (O121, which was bonded to two Hf and one Zr)", "note": "At mid-gap HSE06 has the charge +2 when bare, and +3 with the passivant. In HSE06's charge +3 the passivant has left the vacancy's neighbours, and bonds only to O243. The vacancy has itself moved or spread, so that charge's energies and levels include a rearrangement, which the bare defect's may lack. In HSE06's charge +2 the passivant has left the vacancy's neighbours, and bonds only to O243. The vacancy has itself moved or spread, so that charge's energies and levels include a rearrangement, which the bare defect's may lack. Bare: In HSE06's charge +2 every held start rebonded, so that the defect left the site at which it was made, or spread into the glass. A level to a charge that stayed includes that rearrangement, which needn't be undone when the carrier returns. With the passivant: In r²SCAN charge +3 lies 0.33 eV lower, by its relaxation alone, once the defect has moved to a site nearby, which isn't counted here. With the passivant: In HSE06 these atoms have left their sites in the clean stack, by up to 2.6 Å: in charge +3 and +2, O225 and O243. The energies and levels of such a charge include that rearrangement. With the passivant: In HSE06's charge +3 and +2 the stack has rebonded well beyond the defect, and an atom over 5 Å away has moved by over 1 Å. Its energy and levels include that rearrangement.", "r²SCAN": 0.6}, {"member": "at a depth of 3.0 Å (O98, which was bonded to two Hf and two Zr)", "note": "At mid-gap HSE06 has the charge +2 when bare, and +3 with the passivant. In HSE06's charge +3 the passivant has left the vacancy's neighbours, and bonds only to O243. That charge's energies and levels are those of the open vacancy with the passivant beside it. In HSE06's charge +2 the passivant has left the vacancy's neighbours, and bonds only to O243. That charge's energies and levels are those of the open vacancy with the passivant beside it. Bare: In r²SCAN charge +2 lies 1.63 eV lower, by its relaxation alone, once the defect has moved to a site nearby, which isn't counted here. With the passivant: In r²SCAN charge +3 lies 0.89 eV lower, by its relaxation alone, once the defect has moved to a site nearby, which isn't counted here. With the passivant: In r²SCAN charge +2 lies 0.64 eV lower, by its relaxation alone, once the defect has moved to a site nearby, which isn't counted here. With the passivant: In HSE06 these atoms have left their sites in the clean stack, by up to 1.7 Å: in charge −1, H262. The energies and levels of such a charge include that rearrangement.", "HSE06": -0.29, "HISS": -0.47, "r²SCAN": -0.29}, {"member": "at a depth of 5.9 Å (O57, which was bonded to two Zr and one Hf)", "note": "At mid-gap HSE06 has the charge +2 when bare, and +1 with the passivant. In HSE06's charge +3 the passivant has left the vacancy's neighbours, and bonds only to O81. That charge's energies and levels are those of the open vacancy with the passivant beside it. In HSE06's charge +2 the passivant has left the vacancy's neighbours, and bonds only to O81. That charge's energies and levels are those of the open vacancy with the passivant beside it. With the passivant: In r²SCAN charge +3 lies 0.27 eV lower, by its relaxation alone, once the defect has moved to a site nearby, which isn't counted here.", "HSE06": -0.54, "HISS": -0.49, "r²SCAN": -0.82}]}, {"quantity": "the level +3/+2 with the passivant, in eV over the valence edge of orthorhombic Hf₀.₅Zr₀.₅O₂", "methods_and_checks": ["Plane-wave PAW DFT, with waves that fade out about a cutoff of 510 eV and end at 561, the one k-point (¼, ¼, ¼) and 0.01 eV of Gaussian smearing. The meta-GGA r²SCAN and the screened hybrid HSE06 each relaxed all the atoms, at a fixed lattice. The learned potential PET-MAD proposed the forms. Each defect is in its lowest held charge, and a group such as OH is whole unless a note says otherwise. A layer's band edges are calculated apart, in the same functional on a k-mesh, and lined up by the potential at its inner atoms. They are the bulk material's, and lack a thin layer's confinement, though a monolayer's are those of the lone sheet. A crystal's have r²SCAN's shift from spin–orbit coupling, which nothing else has, and a glass's lie in the tails of its bands. Against 10 measured activation energies of H₂'s reaction with dangling bonds and of the H's loss, with zero-point terms, HSE06 was 0.35 eV off on average (16% of their size). That missed our marks, but beat predicting no change between like cases. The others' mean misses were: HISS 0.36 eV (17%), r²SCAN 0.39 eV (18%). At the Si and Ge of a channel, its barriers counted from H₂ in the gas were on average 0.33 eV too low (21%), and its energies to free an H atom 0.48 eV too high (18%). Some of the measured barriers count from H₂ dissolved in the oxide, which could move that first error by 0.1 eV (6%) either way. Those are all in Si, SiGe, SiC or SiO₂, and no other material's, passivant's or step's energy was checked. r²SCAN's anharmonic X–H stretches were on average 2.6% from 12 measured ones, some of them on free surfaces. That failed our check, as it did no better between like cases than predicting no change. Against 10 measured levels of dangling bonds at Si and SiC under SiO₂, HSE06 was 0.58 eV off on average (28% of the gap). That failed our check, as it did no better between like cases than predicting no change. On Si its +1/0 levels were on average 0.31 eV too low (28%), and its 0/−1 levels 0.13 eV too high (12%). On SiC those of a C adatom over a second-layer C, which may not be the measured centre, were 2.01 eV too high (62%). Against 46 measured levels of main-group defects in bulk crystals, placed in the middle of such stacks' channels, HSE06 gave a value for 43, and was 0.13 eV off on average (7% of the gap). That missed our marks, but beat predicting no change between like cases. Against 24 measured levels of transition metals placed likewise, HSE06 was 0.18 eV off on average (13% of the gap). That passed our check. Against 9 measured levels in insulators, which are less surely assigned, HSE06 gave a value for 7, and was 0.54 eV off on average (8% of the insulator's calculated gap), mostly too low. That missed our marks, but beat predicting no change between like cases. Against 36 measured valence offsets at insulators, HSE06 was 0.73 eV off on average (36% of their size), mostly too low. That missed our marks, but beat predicting no change between like cases. HSE06's isotropic hyperfine couplings were a median of 22% from 9 measured ones. That missed our marks, but beat predicting no change between like cases."], "members": [{"member": "at a depth of 0.7 Å (O137, which was bonded to one Hf and one Zr)", "note": "In HSE06 these two charges are never the lowest together. In HSE06's charge +3 the passivant has left the vacancy's neighbours, and bonds only to O225. The vacancy has itself moved or spread, so that charge's energies and levels include a rearrangement. In HSE06's charge +2 the passivant has left the vacancy's neighbours, and bonds only to O135. That charge's energies and levels are those of the open vacancy with the passivant beside it. This site's other passivants may count from the higher form, so their energies needn't compare with these. Bare: In HSE06's charge +2 the form given has rebonded, so that the defect left the site at which it was made, or spread into the glass. A level to a charge that stayed includes that rearrangement, which needn't be undone when the carrier returns. With the passivant: In HSE06 these atoms have left their sites in the clean stack, by up to 2.2 Å: in charge +3, O244. The energies and levels of such a charge include that rearrangement.", "HSE06": 4.53, "HISS": 5.17, "TASK": 3.8, "r²SCAN": 3.71}, {"member": "at a depth of 1.8 Å (O121, which was bonded to two Hf and one Zr)", "note": "In HSE06 these two charges are never the lowest together. In HSE06's charge +3 the passivant has left the vacancy's neighbours, and bonds only to O243. The vacancy has itself moved or spread, so that charge's energies and levels include a rearrangement, which the bare defect's may lack. In HSE06's charge +2 the passivant has left the vacancy's neighbours, and bonds only to O243. The vacancy has itself moved or spread, so that charge's energies and levels include a rearrangement, which the bare defect's may lack. Bare: In HSE06's charge +2 every held start rebonded, so that the defect left the site at which it was made, or spread into the glass. A level to a charge that stayed includes that rearrangement, which needn't be undone when the carrier returns. With the passivant: In r²SCAN charge +3 lies 0.33 eV lower, by its relaxation alone, once the defect has moved to a site nearby, which isn't counted here. With the passivant: In HSE06 these atoms have left their sites in the clean stack, by up to 2.6 Å: in charge +3 and +2, O225 and O243. The energies and levels of such a charge include that rearrangement. With the passivant: In HSE06's charge +3 and +2 the stack has rebonded well beyond the defect, and an atom over 5 Å away has moved by over 1 Å. Its energy and levels include that rearrangement.", "HSE06": 4.36, "HISS": 4.83, "TASK": 4.05, "r²SCAN": 3.63}, {"member": "at a depth of 3.0 Å (O98, which was bonded to two Hf and two Zr)", "note": "In HSE06 these two charges are never the lowest together. In HSE06's charge +3 the passivant has left the vacancy's neighbours, and bonds only to O243. That charge's energies and levels are those of the open vacancy with the passivant beside it. In HSE06's charge +2 the passivant has left the vacancy's neighbours, and bonds only to O243. That charge's energies and levels are those of the open vacancy with the passivant beside it. Bare: In r²SCAN charge +2 lies 1.63 eV lower, by its relaxation alone, once the defect has moved to a site nearby, which isn't counted here. With the passivant: In r²SCAN charge +3 lies 0.89 eV lower, by its relaxation alone, once the defect has moved to a site nearby, which isn't counted here. With the passivant: In r²SCAN charge +2 lies 0.64 eV lower, by its relaxation alone, once the defect has moved to a site nearby, which isn't counted here. With the passivant: In HSE06 these atoms have left their sites in the clean stack, by up to 1.7 Å: in charge −1, H262. The energies and levels of such a charge include that rearrangement.", "HSE06": 3.86, "HISS": 4.48, "TASK": 3.52, "r²SCAN": 3.08}, {"member": "at a depth of 5.9 Å (O57, which was bonded to two Zr and one Hf)", "note": "In HSE06 these two charges are never the lowest together. In HSE06's charge +3 the passivant has left the vacancy's neighbours, and bonds only to O81. That charge's energies and levels are those of the open vacancy with the passivant beside it. In HSE06's charge +2 the passivant has left the vacancy's neighbours, and bonds only to O81. That charge's energies and levels are those of the open vacancy with the passivant beside it. With the passivant: In r²SCAN charge +3 lies 0.27 eV lower, by its relaxation alone, once the defect has moved to a site nearby, which isn't counted here.", "HSE06": 3.6, "HISS": 4.2, "TASK": 3.13, "r²SCAN": 2.78}], "agreement": {"margin": 0.05, "HISS against HSE06": {"on_each_member's_sign": {"agree": 4, "disagree": 0}, "on_each_pair's_order": {"agree": 6, "disagree": 0}, "mean_difference": 0.583, "mean_absolute_difference_as_percent_of_the_mean_size": 14.3, "mean_absolute_difference_in_changes_between_members_as_percent_of_their_mean_size": 16.1}, "TASK against HSE06": {"on_each_member's_sign": {"agree": 4, "disagree": 0}, "on_each_pair's_order": {"agree": 5, "disagree": 1}, "mean_difference": -0.463, "mean_absolute_difference_as_percent_of_the_mean_size": 11.3, "mean_absolute_difference_in_changes_between_members_as_percent_of_their_mean_size": 42.2}, "r²SCAN against HSE06": {"on_each_member's_sign": {"agree": 4, "disagree": 0}, "on_each_pair's_order": {"agree": 6, "disagree": 0}, "mean_difference": -0.788, "mean_absolute_difference_as_percent_of_the_mean_size": 19.3, "mean_absolute_difference_in_changes_between_members_as_percent_of_their_mean_size": 9.4}}}, {"quantity": "the level +3/+1 with the passivant, in eV over the valence edge of orthorhombic Hf₀.₅Zr₀.₅O₂", "methods_and_checks": ["Plane-wave PAW DFT, with waves that fade out about a cutoff of 510 eV and end at 561, the one k-point (¼, ¼, ¼) and 0.01 eV of Gaussian smearing. The meta-GGA r²SCAN and the screened hybrid HSE06 each relaxed all the atoms, at a fixed lattice. The learned potential PET-MAD proposed the forms. Each defect is in its lowest held charge, and a group such as OH is whole unless a note says otherwise. A layer's band edges are calculated apart, in the same functional on a k-mesh, and lined up by the potential at its inner atoms. They are the bulk material's, and lack a thin layer's confinement, though a monolayer's are those of the lone sheet. A crystal's have r²SCAN's shift from spin–orbit coupling, which nothing else has, and a glass's lie in the tails of its bands. Against 10 measured activation energies of H₂'s reaction with dangling bonds and of the H's loss, with zero-point terms, HSE06 was 0.35 eV off on average (16% of their size). That missed our marks, but beat predicting no change between like cases. The others' mean misses were: HISS 0.36 eV (17%), r²SCAN 0.39 eV (18%). At the Si and Ge of a channel, its barriers counted from H₂ in the gas were on average 0.33 eV too low (21%), and its energies to free an H atom 0.48 eV too high (18%). Some of the measured barriers count from H₂ dissolved in the oxide, which could move that first error by 0.1 eV (6%) either way. Those are all in Si, SiGe, SiC or SiO₂, and no other material's, passivant's or step's energy was checked. r²SCAN's anharmonic X–H stretches were on average 2.6% from 12 measured ones, some of them on free surfaces. That failed our check, as it did no better between like cases than predicting no change. Against 10 measured levels of dangling bonds at Si and SiC under SiO₂, HSE06 was 0.58 eV off on average (28% of the gap). That failed our check, as it did no better between like cases than predicting no change. On Si its +1/0 levels were on average 0.31 eV too low (28%), and its 0/−1 levels 0.13 eV too high (12%). On SiC those of a C adatom over a second-layer C, which may not be the measured centre, were 2.01 eV too high (62%). Against 46 measured levels of main-group defects in bulk crystals, placed in the middle of such stacks' channels, HSE06 gave a value for 43, and was 0.13 eV off on average (7% of the gap). That missed our marks, but beat predicting no change between like cases. Against 24 measured levels of transition metals placed likewise, HSE06 was 0.18 eV off on average (13% of the gap). That passed our check. Against 9 measured levels in insulators, which are less surely assigned, HSE06 gave a value for 7, and was 0.54 eV off on average (8% of the insulator's calculated gap), mostly too low. That missed our marks, but beat predicting no change between like cases. Against 36 measured valence offsets at insulators, HSE06 was 0.73 eV off on average (36% of their size), mostly too low. That missed our marks, but beat predicting no change between like cases. HSE06's isotropic hyperfine couplings were a median of 22% from 9 measured ones. That missed our marks, but beat predicting no change between like cases."], "members": [{"member": "at a depth of 0.7 Å (O137, which was bonded to one Hf and one Zr)", "note": "In HSE06's charge +3 the passivant has left the vacancy's neighbours, and bonds only to O225. The vacancy has itself moved or spread, so that charge's energies and levels include a rearrangement. In HSE06's charge +2 the passivant has left the vacancy's neighbours, and bonds only to O135. That charge's energies and levels are those of the open vacancy with the passivant beside it. This site's other passivants may count from the higher form, so their energies needn't compare with these. Bare: In HSE06's charge +2 the form given has rebonded, so that the defect left the site at which it was made, or spread into the glass. A level to a charge that stayed includes that rearrangement, which needn't be undone when the carrier returns. With the passivant: In HSE06 these atoms have left their sites in the clean stack, by up to 2.2 Å: in charge +3, O244. The energies and levels of such a charge include that rearrangement.", "HSE06": 3.45, "HISS": 4.06, "TASK": 2.72, "r²SCAN": 2.63}, {"member": "at a depth of 1.8 Å (O121, which was bonded to two Hf and one Zr)", "note": "In HSE06's charge +3 the passivant has left the vacancy's neighbours, and bonds only to O243. The vacancy has itself moved or spread, so that charge's energies and levels include a rearrangement, which the bare defect's may lack. In HSE06's charge +2 the passivant has left the vacancy's neighbours, and bonds only to O243. The vacancy has itself moved or spread, so that charge's energies and levels include a rearrangement, which the bare defect's may lack. Bare: In HSE06's charge +2 every held start rebonded, so that the defect left the site at which it was made, or spread into the glass. A level to a charge that stayed includes that rearrangement, which needn't be undone when the carrier returns. With the passivant: In r²SCAN charge +3 lies 0.33 eV lower, by its relaxation alone, once the defect has moved to a site nearby, which isn't counted here. With the passivant: In HSE06 these atoms have left their sites in the clean stack, by up to 2.6 Å: in charge +3 and +2, O225 and O243. The energies and levels of such a charge include that rearrangement. With the passivant: In HSE06's charge +3 and +2 the stack has rebonded well beyond the defect, and an atom over 5 Å away has moved by over 1 Å. Its energy and levels include that rearrangement.", "HSE06": 3.45, "HISS": 4.1, "TASK": 2.77, "r²SCAN": 2.67}, {"member": "at a depth of 3.0 Å (O98, which was bonded to two Hf and two Zr)", "note": "In HSE06's charge +3 the passivant has left the vacancy's neighbours, and bonds only to O243. That charge's energies and levels are those of the open vacancy with the passivant beside it. In HSE06's charge +2 the passivant has left the vacancy's neighbours, and bonds only to O243. That charge's energies and levels are those of the open vacancy with the passivant beside it. Bare: In r²SCAN charge +2 lies 1.63 eV lower, by its relaxation alone, once the defect has moved to a site nearby, which isn't counted here. With the passivant: In r²SCAN charge +3 lies 0.89 eV lower, by its relaxation alone, once the defect has moved to a site nearby, which isn't counted here. With the passivant: In r²SCAN charge +2 lies 0.64 eV lower, by its relaxation alone, once the defect has moved to a site nearby, which isn't counted here. With the passivant: In HSE06 these atoms have left their sites in the clean stack, by up to 1.7 Å: in charge −1, H262. The energies and levels of such a charge include that rearrangement.", "HSE06": 2.9, "HISS": 3.5, "TASK": 2.25, "r²SCAN": 2.08}, {"member": "at a depth of 5.9 Å (O57, which was bonded to two Zr and one Hf)", "note": "In HSE06's charge +3 the passivant has left the vacancy's neighbours, and bonds only to O81. That charge's energies and levels are those of the open vacancy with the passivant beside it. In HSE06's charge +2 the passivant has left the vacancy's neighbours, and bonds only to O81. That charge's energies and levels are those of the open vacancy with the passivant beside it. With the passivant: In r²SCAN charge +3 lies 0.27 eV lower, by its relaxation alone, once the defect has moved to a site nearby, which isn't counted here.", "HSE06": 2.42, "HISS": 2.95, "TASK": 1.77, "r²SCAN": 1.6}], "agreement": {"margin": 0.05, "HISS against HSE06": {"on_each_member's_sign": {"agree": 4, "disagree": 0}, "on_each_pair's_order": {"agree": 5, "disagree": 0, "too_close_to_tell": 1}, "mean_difference": 0.597, "mean_absolute_difference_as_percent_of_the_mean_size": 19.6, "mean_absolute_difference_in_changes_between_members_as_percent_of_their_mean_size": 10.2}, "TASK against HSE06": {"on_each_member's_sign": {"agree": 4, "disagree": 0}, "on_each_pair's_order": {"agree": 5, "disagree": 0, "too_close_to_tell": 1}, "mean_difference": -0.677, "mean_absolute_difference_as_percent_of_the_mean_size": 22.2, "mean_absolute_difference_in_changes_between_members_as_percent_of_their_mean_size": 7.4}, "r²SCAN against HSE06": {"on_each_member's_sign": {"agree": 4, "disagree": 0}, "on_each_pair's_order": {"agree": 5, "disagree": 0, "too_close_to_tell": 1}, "mean_difference": -0.81, "mean_absolute_difference_as_percent_of_the_mean_size": 26.5, "mean_absolute_difference_in_changes_between_members_as_percent_of_their_mean_size": 3.3}}}, {"quantity": "the level +2/+1 with the passivant, in eV over the valence edge of orthorhombic Hf₀.₅Zr₀.₅O₂", "methods_and_checks": ["Plane-wave PAW DFT, with waves that fade out about a cutoff of 510 eV and end at 561, the one k-point (¼, ¼, ¼) and 0.01 eV of Gaussian smearing. The meta-GGA r²SCAN and the screened hybrid HSE06 each relaxed all the atoms, at a fixed lattice. The learned potential PET-MAD proposed the forms. Each defect is in its lowest held charge, and a group such as OH is whole unless a note says otherwise. A layer's band edges are calculated apart, in the same functional on a k-mesh, and lined up by the potential at its inner atoms. They are the bulk material's, and lack a thin layer's confinement, though a monolayer's are those of the lone sheet. A crystal's have r²SCAN's shift from spin–orbit coupling, which nothing else has, and a glass's lie in the tails of its bands. Against 10 measured activation energies of H₂'s reaction with dangling bonds and of the H's loss, with zero-point terms, HSE06 was 0.35 eV off on average (16% of their size). That missed our marks, but beat predicting no change between like cases. The others' mean misses were: HISS 0.36 eV (17%), r²SCAN 0.39 eV (18%). At the Si and Ge of a channel, its barriers counted from H₂ in the gas were on average 0.33 eV too low (21%), and its energies to free an H atom 0.48 eV too high (18%). Some of the measured barriers count from H₂ dissolved in the oxide, which could move that first error by 0.1 eV (6%) either way. Those are all in Si, SiGe, SiC or SiO₂, and no other material's, passivant's or step's energy was checked. r²SCAN's anharmonic X–H stretches were on average 2.6% from 12 measured ones, some of them on free surfaces. That failed our check, as it did no better between like cases than predicting no change. Against 10 measured levels of dangling bonds at Si and SiC under SiO₂, HSE06 was 0.58 eV off on average (28% of the gap). That failed our check, as it did no better between like cases than predicting no change. On Si its +1/0 levels were on average 0.31 eV too low (28%), and its 0/−1 levels 0.13 eV too high (12%). On SiC those of a C adatom over a second-layer C, which may not be the measured centre, were 2.01 eV too high (62%). Against 46 measured levels of main-group defects in bulk crystals, placed in the middle of such stacks' channels, HSE06 gave a value for 43, and was 0.13 eV off on average (7% of the gap). That missed our marks, but beat predicting no change between like cases. Against 24 measured levels of transition metals placed likewise, HSE06 was 0.18 eV off on average (13% of the gap). That passed our check. Against 9 measured levels in insulators, which are less surely assigned, HSE06 gave a value for 7, and was 0.54 eV off on average (8% of the insulator's calculated gap), mostly too low. That missed our marks, but beat predicting no change between like cases. Against 36 measured valence offsets at insulators, HSE06 was 0.73 eV off on average (36% of their size), mostly too low. That missed our marks, but beat predicting no change between like cases. HSE06's isotropic hyperfine couplings were a median of 22% from 9 measured ones. That missed our marks, but beat predicting no change between like cases."], "members": [{"member": "at a depth of 0.7 Å (O137, which was bonded to one Hf and one Zr)", "note": "In HSE06 these two charges are never the lowest together. In HSE06's charge +3 the passivant has left the vacancy's neighbours, and bonds only to O225. The vacancy has itself moved or spread, so that charge's energies and levels include a rearrangement. In HSE06's charge +2 the passivant has left the vacancy's neighbours, and bonds only to O135. That charge's energies and levels are those of the open vacancy with the passivant beside it. This site's other passivants may count from the higher form, so their energies needn't compare with these. Bare: In HSE06's charge +2 the form given has rebonded, so that the defect left the site at which it was made, or spread into the glass. A level to a charge that stayed includes that rearrangement, which needn't be undone when the carrier returns. With the passivant: In HSE06 these atoms have left their sites in the clean stack, by up to 2.2 Å: in charge +3, O244. The energies and levels of such a charge include that rearrangement.", "HSE06": 2.36, "HISS": 2.94, "TASK": 1.64, "r²SCAN": 1.55}, {"member": "at a depth of 1.8 Å (O121, which was bonded to two Hf and one Zr)", "note": "In HSE06 these two charges are never the lowest together. In HSE06's charge +3 the passivant has left the vacancy's neighbours, and bonds only to O243. The vacancy has itself moved or spread, so that charge's energies and levels include a rearrangement, which the bare defect's may lack. In HSE06's charge +2 the passivant has left the vacancy's neighbours, and bonds only to O243. The vacancy has itself moved or spread, so that charge's energies and levels include a rearrangement, which the bare defect's may lack. Bare: In HSE06's charge +2 every held start rebonded, so that the defect left the site at which it was made, or spread into the glass. A level to a charge that stayed includes that rearrangement, which needn't be undone when the carrier returns. With the passivant: In r²SCAN charge +3 lies 0.33 eV lower, by its relaxation alone, once the defect has moved to a site nearby, which isn't counted here. With the passivant: In HSE06 these atoms have left their sites in the clean stack, by up to 2.6 Å: in charge +3 and +2, O225 and O243. The energies and levels of such a charge include that rearrangement. With the passivant: In HSE06's charge +3 and +2 the stack has rebonded well beyond the defect, and an atom over 5 Å away has moved by over 1 Å. Its energy and levels include that rearrangement.", "HSE06": 2.53, "HISS": 3.37, "TASK": 1.49, "r²SCAN": 1.71}, {"member": "at a depth of 3.0 Å (O98, which was bonded to two Hf and two Zr)", "note": "In HSE06 these two charges are never the lowest together. In HSE06's charge +3 the passivant has left the vacancy's neighbours, and bonds only to O243. That charge's energies and levels are those of the open vacancy with the passivant beside it. In HSE06's charge +2 the passivant has left the vacancy's neighbours, and bonds only to O243. That charge's energies and levels are those of the open vacancy with the passivant beside it. Bare: In r²SCAN charge +2 lies 1.63 eV lower, by its relaxation alone, once the defect has moved to a site nearby, which isn't counted here. With the passivant: In r²SCAN charge +3 lies 0.89 eV lower, by its relaxation alone, once the defect has moved to a site nearby, which isn't counted here. With the passivant: In r²SCAN charge +2 lies 0.64 eV lower, by its relaxation alone, once the defect has moved to a site nearby, which isn't counted here. With the passivant: In HSE06 these atoms have left their sites in the clean stack, by up to 1.7 Å: in charge −1, H262. The energies and levels of such a charge include that rearrangement.", "HSE06": 1.94, "HISS": 2.52, "TASK": 0.97, "r²SCAN": 1.08}, {"member": "at a depth of 5.9 Å (O57, which was bonded to two Zr and one Hf)", "note": "In HSE06 these two charges are never the lowest together. In HSE06's charge +3 the passivant has left the vacancy's neighbours, and bonds only to O81. That charge's energies and levels are those of the open vacancy with the passivant beside it. In HSE06's charge +2 the passivant has left the vacancy's neighbours, and bonds only to O81. That charge's energies and levels are those of the open vacancy with the passivant beside it. With the passivant: In r²SCAN charge +3 lies 0.27 eV lower, by its relaxation alone, once the defect has moved to a site nearby, which isn't counted here.", "HSE06": 1.24, "HISS": 1.71, "TASK": 0.42, "r²SCAN": 0.41}], "agreement": {"margin": 0.05, "HISS against HSE06": {"on_each_member's_sign": {"agree": 4, "disagree": 0}, "on_each_pair's_order": {"agree": 6, "disagree": 0}, "mean_difference": 0.618, "mean_absolute_difference_as_percent_of_the_mean_size": 30.6, "mean_absolute_difference_in_changes_between_members_as_percent_of_their_mean_size": 25.9}, "TASK against HSE06": {"on_each_member's_sign": {"agree": 4, "disagree": 0}, "on_each_pair's_order": {"agree": 5, "disagree": 1}, "mean_difference": -0.887, "mean_absolute_difference_as_percent_of_the_mean_size": 44.0, "mean_absolute_difference_in_changes_between_members_as_percent_of_their_mean_size": 25.9}, "r²SCAN against HSE06": {"on_each_member's_sign": {"agree": 4, "disagree": 0}, "on_each_pair's_order": {"agree": 6, "disagree": 0}, "mean_difference": -0.83, "mean_absolute_difference_as_percent_of_the_mean_size": 41.1, "mean_absolute_difference_in_changes_between_members_as_percent_of_their_mean_size": 3.7}}}, {"quantity": "the level +1/0 with the passivant, in eV over the valence edge of orthorhombic Hf₀.₅Zr₀.₅O₂", "methods_and_checks": ["Plane-wave PAW DFT, with waves that fade out about a cutoff of 510 eV and end at 561, the one k-point (¼, ¼, ¼) and 0.01 eV of Gaussian smearing. The meta-GGA r²SCAN and the screened hybrid HSE06 each relaxed all the atoms, at a fixed lattice. The learned potential PET-MAD proposed the forms. Each defect is in its lowest held charge, and a group such as OH is whole unless a note says otherwise. A layer's band edges are calculated apart, in the same functional on a k-mesh, and lined up by the potential at its inner atoms. They are the bulk material's, and lack a thin layer's confinement, though a monolayer's are those of the lone sheet. A crystal's have r²SCAN's shift from spin–orbit coupling, which nothing else has, and a glass's lie in the tails of its bands. Against 10 measured activation energies of H₂'s reaction with dangling bonds and of the H's loss, with zero-point terms, HSE06 was 0.35 eV off on average (16% of their size). That missed our marks, but beat predicting no change between like cases. The others' mean misses were: HISS 0.36 eV (17%), r²SCAN 0.39 eV (18%). At the Si and Ge of a channel, its barriers counted from H₂ in the gas were on average 0.33 eV too low (21%), and its energies to free an H atom 0.48 eV too high (18%). Some of the measured barriers count from H₂ dissolved in the oxide, which could move that first error by 0.1 eV (6%) either way. Those are all in Si, SiGe, SiC or SiO₂, and no other material's, passivant's or step's energy was checked. r²SCAN's anharmonic X–H stretches were on average 2.6% from 12 measured ones, some of them on free surfaces. That failed our check, as it did no better between like cases than predicting no change. Against 10 measured levels of dangling bonds at Si and SiC under SiO₂, HSE06 was 0.58 eV off on average (28% of the gap). That failed our check, as it did no better between like cases than predicting no change. On Si its +1/0 levels were on average 0.31 eV too low (28%), and its 0/−1 levels 0.13 eV too high (12%). On SiC those of a C adatom over a second-layer C, which may not be the measured centre, were 2.01 eV too high (62%). Against 46 measured levels of main-group defects in bulk crystals, placed in the middle of such stacks' channels, HSE06 gave a value for 43, and was 0.13 eV off on average (7% of the gap). That missed our marks, but beat predicting no change between like cases. Against 24 measured levels of transition metals placed likewise, HSE06 was 0.18 eV off on average (13% of the gap). That passed our check. Against 9 measured levels in insulators, which are less surely assigned, HSE06 gave a value for 7, and was 0.54 eV off on average (8% of the insulator's calculated gap), mostly too low. That missed our marks, but beat predicting no change between like cases. Against 36 measured valence offsets at insulators, HSE06 was 0.73 eV off on average (36% of their size), mostly too low. That missed our marks, but beat predicting no change between like cases. HSE06's isotropic hyperfine couplings were a median of 22% from 9 measured ones. That missed our marks, but beat predicting no change between like cases."], "members": [{"member": "at a depth of 0.7 Å (O137, which was bonded to one Hf and one Zr)", "note": "In HSE06's charge +3 the passivant has left the vacancy's neighbours, and bonds only to O225. The vacancy has itself moved or spread, so that charge's energies and levels include a rearrangement. In HSE06's charge +2 the passivant has left the vacancy's neighbours, and bonds only to O135. That charge's energies and levels are those of the open vacancy with the passivant beside it. This site's other passivants may count from the higher form, so their energies needn't compare with these. Bare: In HSE06's charge +2 the form given has rebonded, so that the defect left the site at which it was made, or spread into the glass. A level to a charge that stayed includes that rearrangement, which needn't be undone when the carrier returns. With the passivant: In HSE06 these atoms have left their sites in the clean stack, by up to 2.2 Å: in charge +3, O244. The energies and levels of such a charge include that rearrangement.", "HSE06": 5.24, "HISS": 5.89, "TASK": 4.96}, {"member": "at a depth of 1.8 Å (O121, which was bonded to two Hf and one Zr)", "note": "In HSE06 these two charges are never the lowest together. In HSE06's charge +3 the passivant has left the vacancy's neighbours, and bonds only to O243. The vacancy has itself moved or spread, so that charge's energies and levels include a rearrangement, which the bare defect's may lack. In HSE06's charge +2 the passivant has left the vacancy's neighbours, and bonds only to O243. The vacancy has itself moved or spread, so that charge's energies and levels include a rearrangement, which the bare defect's may lack. Bare: In HSE06's charge +2 every held start rebonded, so that the defect left the site at which it was made, or spread into the glass. A level to a charge that stayed includes that rearrangement, which needn't be undone when the carrier returns. With the passivant: In r²SCAN charge +3 lies 0.33 eV lower, by its relaxation alone, once the defect has moved to a site nearby, which isn't counted here. With the passivant: In HSE06 these atoms have left their sites in the clean stack, by up to 2.6 Å: in charge +3 and +2, O225 and O243. The energies and levels of such a charge include that rearrangement. With the passivant: In HSE06's charge +3 and +2 the stack has rebonded well beyond the defect, and an atom over 5 Å away has moved by over 1 Å. Its energy and levels include that rearrangement.", "HSE06": 4.94, "HISS": 5.56, "TASK": 4.72, "r²SCAN": 4.17}, {"member": "at a depth of 3.0 Å (O98, which was bonded to two Hf and two Zr)", "note": "In HSE06's charge +3 the passivant has left the vacancy's neighbours, and bonds only to O243. That charge's energies and levels are those of the open vacancy with the passivant beside it. In HSE06's charge +2 the passivant has left the vacancy's neighbours, and bonds only to O243. That charge's energies and levels are those of the open vacancy with the passivant beside it. Bare: In r²SCAN charge +2 lies 1.63 eV lower, by its relaxation alone, once the defect has moved to a site nearby, which isn't counted here. With the passivant: In r²SCAN charge +3 lies 0.89 eV lower, by its relaxation alone, once the defect has moved to a site nearby, which isn't counted here. With the passivant: In r²SCAN charge +2 lies 0.64 eV lower, by its relaxation alone, once the defect has moved to a site nearby, which isn't counted here. With the passivant: In HSE06 these atoms have left their sites in the clean stack, by up to 1.7 Å: in charge −1, H262. The energies and levels of such a charge include that rearrangement.", "HSE06": 4.95, "HISS": 5.61, "TASK": 4.65, "r²SCAN": 4.13}, {"member": "at a depth of 5.9 Å (O57, which was bonded to two Zr and one Hf)", "note": "In HSE06 these two charges are never the lowest together. In HSE06's charge +3 the passivant has left the vacancy's neighbours, and bonds only to O81. That charge's energies and levels are those of the open vacancy with the passivant beside it. In HSE06's charge +2 the passivant has left the vacancy's neighbours, and bonds only to O81. That charge's energies and levels are those of the open vacancy with the passivant beside it. With the passivant: In r²SCAN charge +3 lies 0.27 eV lower, by its relaxation alone, once the defect has moved to a site nearby, which isn't counted here.", "HSE06": 4.89, "HISS": 5.63, "TASK": 4.55, "r²SCAN": 4.05}], "agreement": {"margin": 0.05, "HISS against HSE06": {"on_each_member's_sign": {"agree": 4, "disagree": 0}, "on_each_pair's_order": {"agree": 3, "disagree": 0, "too_close_to_tell": 3}, "mean_difference": 0.667, "mean_absolute_difference_as_percent_of_the_mean_size": 13.3, "mean_absolute_difference_in_changes_between_members_as_percent_of_their_mean_size": 34.9}, "TASK against HSE06": {"on_each_member's_sign": {"agree": 4, "disagree": 0}, "on_each_pair's_order": {"agree": 4, "disagree": 0, "too_close_to_tell": 2}, "mean_difference": -0.285, "mean_absolute_difference_as_percent_of_the_mean_size": 5.7, "mean_absolute_difference_in_changes_between_members_as_percent_of_their_mean_size": 35.8}, "r²SCAN against HSE06": {"on_each_member's_sign": {"agree": 3, "disagree": 0}, "on_each_pair's_order": {"agree": 1, "disagree": 0, "too_close_to_tell": 2}, "mean_difference": -0.81, "mean_absolute_difference_as_percent_of_the_mean_size": 16.4, "mean_absolute_difference_in_changes_between_members_as_percent_of_their_mean_size": null}}}, {"quantity": "the level 0/−1 with the passivant, in eV over the valence edge of orthorhombic Hf₀.₅Zr₀.₅O₂", "methods_and_checks": ["Plane-wave PAW DFT, with waves that fade out about a cutoff of 510 eV and end at 561, the one k-point (¼, ¼, ¼) and 0.01 eV of Gaussian smearing. The meta-GGA r²SCAN and the screened hybrid HSE06 each relaxed all the atoms, at a fixed lattice. The learned potential PET-MAD proposed the forms. Each defect is in its lowest held charge, and a group such as OH is whole unless a note says otherwise. A layer's band edges are calculated apart, in the same functional on a k-mesh, and lined up by the potential at its inner atoms. They are the bulk material's, and lack a thin layer's confinement, though a monolayer's are those of the lone sheet. A crystal's have r²SCAN's shift from spin–orbit coupling, which nothing else has, and a glass's lie in the tails of its bands. Against 10 measured activation energies of H₂'s reaction with dangling bonds and of the H's loss, with zero-point terms, HSE06 was 0.35 eV off on average (16% of their size). That missed our marks, but beat predicting no change between like cases. The others' mean misses were: HISS 0.36 eV (17%), r²SCAN 0.39 eV (18%). At the Si and Ge of a channel, its barriers counted from H₂ in the gas were on average 0.33 eV too low (21%), and its energies to free an H atom 0.48 eV too high (18%). Some of the measured barriers count from H₂ dissolved in the oxide, which could move that first error by 0.1 eV (6%) either way. Those are all in Si, SiGe, SiC or SiO₂, and no other material's, passivant's or step's energy was checked. r²SCAN's anharmonic X–H stretches were on average 2.6% from 12 measured ones, some of them on free surfaces. That failed our check, as it did no better between like cases than predicting no change. Against 10 measured levels of dangling bonds at Si and SiC under SiO₂, HSE06 was 0.58 eV off on average (28% of the gap). That failed our check, as it did no better between like cases than predicting no change. On Si its +1/0 levels were on average 0.31 eV too low (28%), and its 0/−1 levels 0.13 eV too high (12%). On SiC those of a C adatom over a second-layer C, which may not be the measured centre, were 2.01 eV too high (62%). Against 46 measured levels of main-group defects in bulk crystals, placed in the middle of such stacks' channels, HSE06 gave a value for 43, and was 0.13 eV off on average (7% of the gap). That missed our marks, but beat predicting no change between like cases. Against 24 measured levels of transition metals placed likewise, HSE06 was 0.18 eV off on average (13% of the gap). That passed our check. Against 9 measured levels in insulators, which are less surely assigned, HSE06 gave a value for 7, and was 0.54 eV off on average (8% of the insulator's calculated gap), mostly too low. That missed our marks, but beat predicting no change between like cases. Against 36 measured valence offsets at insulators, HSE06 was 0.73 eV off on average (36% of their size), mostly too low. That missed our marks, but beat predicting no change between like cases. HSE06's isotropic hyperfine couplings were a median of 22% from 9 measured ones. That missed our marks, but beat predicting no change between like cases."], "members": [{"member": "at a depth of 0.7 Å (O137, which was bonded to one Hf and one Zr)", "note": "In HSE06's charge +3 the passivant has left the vacancy's neighbours, and bonds only to O225. The vacancy has itself moved or spread, so that charge's energies and levels include a rearrangement. In HSE06's charge +2 the passivant has left the vacancy's neighbours, and bonds only to O135. That charge's energies and levels are those of the open vacancy with the passivant beside it. This site's other passivants may count from the higher form, so their energies needn't compare with these. Bare: In HSE06's charge +2 the form given has rebonded, so that the defect left the site at which it was made, or spread into the glass. A level to a charge that stayed includes that rearrangement, which needn't be undone when the carrier returns. With the passivant: In HSE06 these atoms have left their sites in the clean stack, by up to 2.2 Å: in charge +3, O244. The energies and levels of such a charge include that rearrangement.", "HSE06": 5.75, "HISS": 6.64, "TASK": 5.23}, {"member": "at a depth of 1.8 Å (O121, which was bonded to two Hf and one Zr)", "note": "In HSE06 these two charges are never the lowest together. In HSE06's charge +3 the passivant has left the vacancy's neighbours, and bonds only to O243. The vacancy has itself moved or spread, so that charge's energies and levels include a rearrangement, which the bare defect's may lack. In HSE06's charge +2 the passivant has left the vacancy's neighbours, and bonds only to O243. The vacancy has itself moved or spread, so that charge's energies and levels include a rearrangement, which the bare defect's may lack. Bare: In HSE06's charge +2 every held start rebonded, so that the defect left the site at which it was made, or spread into the glass. A level to a charge that stayed includes that rearrangement, which needn't be undone when the carrier returns. With the passivant: In r²SCAN charge +3 lies 0.33 eV lower, by its relaxation alone, once the defect has moved to a site nearby, which isn't counted here. With the passivant: In HSE06 these atoms have left their sites in the clean stack, by up to 2.6 Å: in charge +3 and +2, O225 and O243. The energies and levels of such a charge include that rearrangement. With the passivant: In HSE06's charge +3 and +2 the stack has rebonded well beyond the defect, and an atom over 5 Å away has moved by over 1 Å. Its energy and levels include that rearrangement.", "HSE06": 4.52, "HISS": 5.42, "TASK": 3.93, "r²SCAN": 3.66}, {"member": "at a depth of 3.0 Å (O98, which was bonded to two Hf and two Zr)", "note": "In HSE06's charge +3 the passivant has left the vacancy's neighbours, and bonds only to O243. That charge's energies and levels are those of the open vacancy with the passivant beside it. In HSE06's charge +2 the passivant has left the vacancy's neighbours, and bonds only to O243. That charge's energies and levels are those of the open vacancy with the passivant beside it. Bare: In r²SCAN charge +2 lies 1.63 eV lower, by its relaxation alone, once the defect has moved to a site nearby, which isn't counted here. With the passivant: In r²SCAN charge +3 lies 0.89 eV lower, by its relaxation alone, once the defect has moved to a site nearby, which isn't counted here. With the passivant: In r²SCAN charge +2 lies 0.64 eV lower, by its relaxation alone, once the defect has moved to a site nearby, which isn't counted here. With the passivant: In HSE06 these atoms have left their sites in the clean stack, by up to 1.7 Å: in charge −1, H262. The energies and levels of such a charge include that rearrangement.", "HSE06": 5.05, "HISS": 5.94, "TASK": 4.57, "r²SCAN": 4.3}, {"member": "at a depth of 5.9 Å (O57, which was bonded to two Zr and one Hf)", "note": "In HSE06 these two charges are never the lowest together. In HSE06's charge +3 the passivant has left the vacancy's neighbours, and bonds only to O81. That charge's energies and levels are those of the open vacancy with the passivant beside it. In HSE06's charge +2 the passivant has left the vacancy's neighbours, and bonds only to O81. That charge's energies and levels are those of the open vacancy with the passivant beside it. With the passivant: In r²SCAN charge +3 lies 0.27 eV lower, by its relaxation alone, once the defect has moved to a site nearby, which isn't counted here.", "HSE06": 4.84, "HISS": 5.59, "TASK": 4.41, "r²SCAN": 4.05}], "agreement": {"margin": 0.05, "HISS against HSE06": {"on_each_member's_sign": {"agree": 4, "disagree": 0}, "on_each_pair's_order": {"agree": 6, "disagree": 0}, "mean_difference": 0.858, "mean_absolute_difference_as_percent_of_the_mean_size": 17.0, "mean_absolute_difference_in_changes_between_members_as_percent_of_their_mean_size": 11.5}, "TASK against HSE06": {"on_each_member's_sign": {"agree": 4, "disagree": 0}, "on_each_pair's_order": {"agree": 6, "disagree": 0}, "mean_difference": -0.505, "mean_absolute_difference_as_percent_of_the_mean_size": 10.0, "mean_absolute_difference_in_changes_between_members_as_percent_of_their_mean_size": 13.3}, "r²SCAN against HSE06": {"on_each_member's_sign": {"agree": 3, "disagree": 0}, "on_each_pair's_order": {"agree": 3, "disagree": 0}, "mean_difference": -0.8, "mean_absolute_difference_as_percent_of_the_mean_size": 16.7, "mean_absolute_difference_in_changes_between_members_as_percent_of_their_mean_size": 20.8}}}, {"quantity": "the level +1/−1 with the passivant, in eV over the valence edge of orthorhombic Hf₀.₅Zr₀.₅O₂", "methods_and_checks": ["Plane-wave PAW DFT, with waves that fade out about a cutoff of 510 eV and end at 561, the one k-point (¼, ¼, ¼) and 0.01 eV of Gaussian smearing. The meta-GGA r²SCAN and the screened hybrid HSE06 each relaxed all the atoms, at a fixed lattice. The learned potential PET-MAD proposed the forms. Each defect is in its lowest held charge, and a group such as OH is whole unless a note says otherwise. A layer's band edges are calculated apart, in the same functional on a k-mesh, and lined up by the potential at its inner atoms. They are the bulk material's, and lack a thin layer's confinement, though a monolayer's are those of the lone sheet. A crystal's have r²SCAN's shift from spin–orbit coupling, which nothing else has, and a glass's lie in the tails of its bands. Against 10 measured activation energies of H₂'s reaction with dangling bonds and of the H's loss, with zero-point terms, HSE06 was 0.35 eV off on average (16% of their size). That missed our marks, but beat predicting no change between like cases. The others' mean misses were: HISS 0.36 eV (17%), r²SCAN 0.39 eV (18%). At the Si and Ge of a channel, its barriers counted from H₂ in the gas were on average 0.33 eV too low (21%), and its energies to free an H atom 0.48 eV too high (18%). Some of the measured barriers count from H₂ dissolved in the oxide, which could move that first error by 0.1 eV (6%) either way. Those are all in Si, SiGe, SiC or SiO₂, and no other material's, passivant's or step's energy was checked. r²SCAN's anharmonic X–H stretches were on average 2.6% from 12 measured ones, some of them on free surfaces. That failed our check, as it did no better between like cases than predicting no change. Against 10 measured levels of dangling bonds at Si and SiC under SiO₂, HSE06 was 0.58 eV off on average (28% of the gap). That failed our check, as it did no better between like cases than predicting no change. On Si its +1/0 levels were on average 0.31 eV too low (28%), and its 0/−1 levels 0.13 eV too high (12%). On SiC those of a C adatom over a second-layer C, which may not be the measured centre, were 2.01 eV too high (62%). Against 46 measured levels of main-group defects in bulk crystals, placed in the middle of such stacks' channels, HSE06 gave a value for 43, and was 0.13 eV off on average (7% of the gap). That missed our marks, but beat predicting no change between like cases. Against 24 measured levels of transition metals placed likewise, HSE06 was 0.18 eV off on average (13% of the gap). That passed our check. Against 9 measured levels in insulators, which are less surely assigned, HSE06 gave a value for 7, and was 0.54 eV off on average (8% of the insulator's calculated gap), mostly too low. That missed our marks, but beat predicting no change between like cases. Against 36 measured valence offsets at insulators, HSE06 was 0.73 eV off on average (36% of their size), mostly too low. That missed our marks, but beat predicting no change between like cases. HSE06's isotropic hyperfine couplings were a median of 22% from 9 measured ones. That missed our marks, but beat predicting no change between like cases."], "members": [{"member": "at a depth of 1.8 Å (O121, which was bonded to two Hf and one Zr)", "note": "In HSE06's charge +3 the passivant has left the vacancy's neighbours, and bonds only to O243. The vacancy has itself moved or spread, so that charge's energies and levels include a rearrangement, which the bare defect's may lack. In HSE06's charge +2 the passivant has left the vacancy's neighbours, and bonds only to O243. The vacancy has itself moved or spread, so that charge's energies and levels include a rearrangement, which the bare defect's may lack. Bare: In HSE06's charge +2 every held start rebonded, so that the defect left the site at which it was made, or spread into the glass. A level to a charge that stayed includes that rearrangement, which needn't be undone when the carrier returns. With the passivant: In r²SCAN charge +3 lies 0.33 eV lower, by its relaxation alone, once the defect has moved to a site nearby, which isn't counted here. With the passivant: In HSE06 these atoms have left their sites in the clean stack, by up to 2.6 Å: in charge +3 and +2, O225 and O243. The energies and levels of such a charge include that rearrangement. With the passivant: In HSE06's charge +3 and +2 the stack has rebonded well beyond the defect, and an atom over 5 Å away has moved by over 1 Å. Its energy and levels include that rearrangement.", "HSE06": 4.73, "HISS": 5.49, "TASK": 4.32, "r²SCAN": 3.92}, {"member": "at a depth of 5.9 Å (O57, which was bonded to two Zr and one Hf)", "note": "In HSE06's charge +3 the passivant has left the vacancy's neighbours, and bonds only to O81. That charge's energies and levels are those of the open vacancy with the passivant beside it. In HSE06's charge +2 the passivant has left the vacancy's neighbours, and bonds only to O81. That charge's energies and levels are those of the open vacancy with the passivant beside it. With the passivant: In r²SCAN charge +3 lies 0.27 eV lower, by its relaxation alone, once the defect has moved to a site nearby, which isn't counted here.", "HSE06": 4.87, "HISS": 5.61, "TASK": 4.48, "r²SCAN": 4.05}], "agreement": {"margin": 0.05, "HISS against HSE06": {"on_each_member's_sign": {"agree": 2, "disagree": 0}, "on_each_pair's_order": {"agree": 1, "disagree": 0}, "mean_difference": 0.75, "mean_absolute_difference_as_percent_of_the_mean_size": 15.6, "mean_absolute_difference_in_changes_between_members_as_percent_of_their_mean_size": 14.3}, "TASK against HSE06": {"on_each_member's_sign": {"agree": 2, "disagree": 0}, "on_each_pair's_order": {"agree": 1, "disagree": 0}, "mean_difference": -0.4, "mean_absolute_difference_as_percent_of_the_mean_size": 8.3, "mean_absolute_difference_in_changes_between_members_as_percent_of_their_mean_size": 14.3}, "r²SCAN against HSE06": {"on_each_member's_sign": {"agree": 2, "disagree": 0}, "on_each_pair's_order": {"agree": 1, "disagree": 0}, "mean_difference": -0.815, "mean_absolute_difference_as_percent_of_the_mean_size": 17.0, "mean_absolute_difference_in_changes_between_members_as_percent_of_their_mean_size": 7.1}}}]}